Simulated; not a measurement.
{"formula": "Cs2TcF6", "space_group": "P-3m1", "property": "refractive index and optical absorption", "method": {"name": "r²SCAN by independent particles, moved to HSE06's gap, without excitons, local fields, phonons or spin–orbit coupling", "program": "dft", "known_error": "We have no test on magnets, and in our tests on 54 other crystals with direct gaps over 1.2 eV, it missed the refractive index measured below the gap by 3% on average."}, "notes": ["In a magnet one shift for all transitions is crude, and those within an ion's own shell, which colour many such crystals, are missing.", "The onsets share the error of HSE06's gap. In our one test on a magnet of a 4d or 5d metal HSE06's gap was about 2 eV wider than the measured one, and in 44 magnetic insulators of 3d metals it missed by 0.7 eV on average.", "The remaining notes are on the crystal's structure and ground state.", "r²SCAN can choose the wrong magnetic order, or give one to a crystal that really has none."], "caution": "The crystal's structure or ground state is in some doubt; see the notes after the results.", "structure": {"cell": {"a": 6.264, "c": 4.984}, "sites": [["Cs", "2d", "1/3", "2/3", 0.2972], ["Tc", "1a", 0, 0, 0], ["F", "6i", 0.1496, 0.8504, 0.7842]], "relaxed_in": "r²SCAN", "starting_structure": "a measured one from the Crystallography Open Database"}, "values": {"refractive_index_at_long_wavelengths": 1.57, "electronic_permittivity": 2.46, "refractive_index_at_589_nm": 1.58, "refractive_index_at_589_nm_by_polarisation": {"across c": 1.59, "along c": 1.57}, "birefringence_at_long_wavelengths": 0.019, "birefringence_at_589_nm": 0.02, "abbe_number": 64, "onset_of_direct_absorption_at_1_per_μm_eV": 4.54, "onset_above_band_gap_eV": 0.05, "onset_of_direct_absorption_at_10_per_μm_eV": 7.47, "direct_absorption_at_589_nm_per_μm": 0, "efficiency_of_an_ideal_solar_cell_0.5_μm_thick_by_direct_absorption_percent": 0.0}, "ground_state": {"method": "r²SCAN", "program": "dft", "energy_above_hull_meV_per_atom": 0, "magnetic_order": "antiferromagnetic"}, "notes_on_the_results": {"notes": ["Every transition is moved up by 1.61 eV, which makes the least direct gap 4.50 eV, as in HSE06. That is also its band gap, to within 0.02 eV.", "The transition across r²SCAN's least direct gap is forbidden or nearly so: its Kane energy 2|p|²/m is under 0.01 eV. No transition at that point up to 3.0 eV higher has a mean Kane energy of 1 eV.", "The polarisations' onsets lie close together: their spread, from where one reaches 1 per μm to where all do, is 0.03 eV.", "Up to 11 eV, the mean ε₂, smoothed, has peaks of 3.3 at 7.7 eV, 0.35 at 8.7 eV, 2.6 at 9.4 eV and 5.1 at 10.1 eV.", "The remaining notes are on the crystal's structure and ground state.", "An estimate puts this formula's other structure higher. It rests on a stored DFT result in the DFT code's r²SCAN.", "Without a U, the gap in r²SCAN of a compound with moments on an open d shell can be several times too narrow."]}, "run_times": {"this_property": ["HSE06 single point with band energies (18 atoms, 30 k-points, bands at 5 k-points, spin-polarised): 49 s on 16 vCPUs (AMD EPYC).", "r²SCAN single point with independent-particle optics, 2 runs (18 atoms, 144 k-points, spin-polarised): 27 s (1 k-point for the optics, 42 empty bands) and 23 min (77 empty bands) on 16 vCPUs (AMD EPYC).", "Together these used 6.5 vCPU-hours."]}}